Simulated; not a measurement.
{"formula": "CuMnRuO6", "space_group": "C2/c", "property": "Mössbauer parameters", "of": {"nucleus": "99Ru"}, "method": {"name": "r²SCAN", "program": "dft", "known_error": "In our tests its isomer shifts missed 11 measured ones by 0.06 mm/s on average, of a range of 1.9."}, "notes": ["The parameters are for atoms at rest. Velocities are for the γ ray of 89.4 keV. They are calculated without the U, on the structure and in the magnetic order that r²SCAN+U gave. The coupling is eQVzz, for the excited level's tabulated quadrupole moment Q of +231 mb (Stone, IAEA, INDC(NDS)-0833, 2021).", "The hyperfine field rests on the calculated magnetic order, leaves out its orbital and dipolar parts, which can be as large, and isn't given as a value. In our tests on two oxides, with parallel spins, it was 0.9 and 2.9 times the measured one.", "The isomer shift is against Ru metal, from the density at the nucleus by a straight line that is fitted to the measured shifts of 11 sites. Four of those are complex ions, which we calculated in salts of our own choice. We haven't compared this nucleus's calculated couplings with measured ones.", "The gradients are those of the magnetic state, whose order, uneven filling of the orbitals or slight distortion can give a site a gradient or an asymmetry that the structure's symmetry forbids.", "The gradient at Ru depends on how its open d shell is filled, which spin–orbit coupling, left out here, can change. In our tests on four salts of Fe with nearly degenerate d orbitals, the splittings were mostly 1.6 to 3 times too large.", "The remaining notes are on the crystal's structure and ground state.", "r²SCAN+U can choose the wrong magnetic order, or give one to a crystal that really has none.", "With a U, an order of the d orbitals can distort a crystal far more than it really does."], "caution": "The crystal's structure or ground state is in some doubt; see the notes after the results.", "values": {"sites": {"Ru": {"isomer_shift_mm_per_s": 0.21, "quadrupole_coupling_mm_per_s": -0.41, "Vzz_1e21_V_per_m2": -5.28, "asymmetry": 0.02, "Vzz_axis": "at 15° to its shortest bond (to O)", "contact_hyperfine_field_T": null}}}, "structure": {"cell": {"a": 4.84, "b": 8.704, "c": 8.725, "beta": 90.97}, "sites": [["Cu", "4a", 0, 0, 0], ["Mn", "4e", 0, 0.3563, 0.25], ["Ru", "4e", 0, 0.6828, 0.25], ["O", "8f", 0.1532, 0.4839, 0.8684], ["O", "8f", 0.1808, 0.1563, 0.87], ["O", "8f", 0.1806, 0.2023, 0.3642]], "relaxed_in": "r²SCAN+U (U = 3 eV on Cu and 1.7 eV on Mn)", "starting_structure": "a calculated one from the Alexandria database"}, "ground_state": {"method": "r²SCAN+U", "program": "dft", "energy_above_hull_meV_per_atom": 67, "magnetic_order": "antiferromagnetic", "kind_of_order_is_decided_in_this_method": false}, "notes_on_the_results": {"notes": ["At Ru the calculation gives a contact hyperfine field of size 35.0 T.", "By Löwdin's projections, Ru's d orbitals hold 5.95 electrons, and dxy + dx²−y² − (dxz + dyz)/2 − dz² is +0.09, with z along the axis of Vzz. These counts move charge from anions to cations, so they compare only between sites with like neighbours, and to about 0.03 electron. A positive imbalance makes Vzz more positive, but uneven p orbitals, which aren't counted, often outweigh it.", "The remaining notes are on the crystal's structure and ground state.", "The crystal's relaxation began in space group P-31c with 18 atoms in the primitive cell, and didn't keep that symmetry.", "The magnetic order is undecided, since the lowest states are too close to rank with confidence.", "The electrons with a U may settle in several states, and this is the lowest that a search found in this cell.", "The crystal comes out as a metal with its U, which suits insulators: a U favours moments, and an order of charges or orbitals that would open a gap can be missed.", "The ground state leaves out spin–orbit coupling, which is strong on Ru, and can change or remove the moments, and with them the order and any gap."]}, "run_times": {"this_property": ["r²SCAN single point, 3 runs (36 atoms, spin-polarised): from 27 s (24 k-points) to 3.2 min (224 k-points) on 16 vCPUs (AMD EPYC), summing to 5.9 min.", "r²SCAN single point with electric field gradients, 2 runs (36 atoms, spin-polarised): 78 s (144 k-points) and 2.1 min (270 k-points) on 16 vCPUs (AMD EPYC).", "Together these used 2.5 vCPU-hours."]}}